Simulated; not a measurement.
{"formula": "TiNi3", "space_group": "P6_3/mmc", "property": "relaxed structure and ground state", "method": {"name": "B3LYP", "program": "dft", "in_general": "The crystal is relaxed with density functional theory in a plane-wave PAW code, using B3LYP, a hybrid functional that was fitted to molecules, with a fifth of exact exchange, with spin. DFT starts from a learned potential's guess (PET-MAD or PET-OMat) where that lies near the starting structure, and from the starting structure too where the guess goes far. A few collinear magnetic orders are tried wherever a moment survives, and the relaxation keeps the starting symmetry unless such an order lowers it. All this is at 0 K, for perfectly ordered crystals, without zero-point energy, spin–orbit coupling, a Hubbard U or long-range dispersion forces. Here r²SCAN relaxes each crystal first and searches its magnetic orders. B3LYP then relaxes it again on a coarser k-mesh, and its energy is corrected to the usual mesh by the change that r²SCAN shows between the two. In HSE06, where we tested it, that leaves an error of about 2 meV per atom in an insulator, and up to 20 in a metal. Where both functionals give a crystal no moments and a gap of over 0.15 eV, and r²SCAN shows that the coarser mesh displaces its structure, that is corrected in the same way.", "caveats": ["Elemental Ni's magnetic order and energy are in doubt, since its d orbitals have several states. In our tests in HSE06, a ferromagnet of lower symmetry lay 0.05 eV per atom below the cubic one that was compared."]}, "notes": ["B3LYP began from r²SCAN's result, and ran on a coarser k-mesh. Its energy is corrected to the usual mesh by the change that r²SCAN shows between the two, which in a metal leaves it uncertain by 5 to 20 meV per atom.", "Elemental Ni's magnetic order and energy are in doubt, since its d orbitals have several states. In our tests in HSE06, a ferromagnet of lower symmetry lay 0.05 eV per atom below the cubic one that was compared."], "values": {"volume_Å3_per_atom": 11.75, "density_g_per_cm3": 7.91, "band_gap_eV": 0.0, "magnetic_order": "none"}, "structure": {"cell": {"a": 5.1, "c": 8.349}, "sites": [["Ti", "2a", 0, 0, 0], ["Ti", "2c", "1/3", "2/3", 0.25], ["Ni", "6g", 0.5, 0, 0], ["Ni", "6h", 0.829, 0.658, 0.25]], "relaxed_in": "B3LYP", "starting_structure": "a measured one from the Crystallography Open Database", "before_relaxation": {"space_group": "P6_3/mmc", "cell": {"a": 5.096, "c": 8.304}, "sites": [["Ti", "2a", 0, 0, 0], ["Ti", "2c", "1/3", "2/3", 0.25], ["Ni", "6g", 0.5, 0, 0], ["Ni", "6h", 0.8334, 0.6668, 0.25]]}}, "measured": ["Measured at an unlisted temperature: a = 5.096 Å and c = 8.304 Å (Zeitschrift für Kristallographie 101, 78, 1939; COD 1010452). Cells that old were often given in kX units, and so may be 0.2% too short. The relaxed volume is 0.7% larger. In the measured cell, the relaxed fractional coordinates put every atom within 0.04 Å of its measured place."], "notes_on_the_results": {"notes": ["Relaxed TiNi₃: space group P6_3/mmc, 16 atoms in the primitive cell, 11.75 Å³ per atom, 7.91 g/cm³", "Neighbours: Ti1 has 12 Ni (6 at 2.55 and 6 at 2.58 Å) [cuboctahedron]. Ti2 has 12 Ni at 2.55 Å [anticuboctahedron]. Ni1 has 8 Ni (4 at 2.54 and 4 at 2.55 Å) and 4 Ti at 2.55 Å [cuboctahedron]. Ni2 has 8 Ni (2 at 2.48, 4 at 2.54 and 2 at 2.62 Å) and 4 Ti (2 at 2.55 and 2 at 2.58 Å) [anticuboctahedron]. The shortest Ti–Ti distance is 3.61 Å.", "Formation energy: −0.481 eV per atom, from hcp Ti (space group P6_3/mmc) and ferromagnetic fcc Ni (space group Fm-3m).", "Magnetism: no moments. No lower state with moments came from a search in r²SCAN, or from a start with high spins in B3LYP.", "r²SCAN had relaxed the crystal to 11.38 Å³ per atom.", "Band gap (B3LYP): none, so it is a metal."]}, "run_times": {"this_calculation": ["r²SCAN single point, 7 runs (16 atoms): from 9 s (245 k-points, light settings) to 55 s (600 k-points) on 4 vCPUs, summing to 2.5 min.", "r²SCAN relaxation (16 atoms, 320 k-points, 5 steps): 9 s on 16 vCPUs (Intel Xeon).", "B3LYP single point (16 atoms, 75 k-points): 62 s on 16 vCPUs (AMD EPYC).", "B3LYP single point, 2 runs (16 atoms, 75 k-points, spin-polarised): 2.2 to 3.5 min each on 32 vCPUs (Intel Xeon).", "B3LYP relaxation (16 atoms, 75 k-points, 5 steps): 4.4 min on 16 vCPUs (AMD EPYC).", "Together these used 4.6 vCPU-hours."]}}